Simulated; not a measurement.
{"material": "amorphous Al₀.₈Sc₀.₂O₁.₅ on GaAs", "family": "amorphous insulators on silicon, germanium and other cubic channels", "design": {"channel": "GaAs", "host": "Al", "guest": "Sc", "share": 0.2, "nitrogen": 0}, "what": "one periodic stack of amorphous Al₀.₈Sc₀.₂O₁.₅ and GaAs(001), with two interfaces", "formula": "Al48Ga48Sc12As40O102", "method": "A stack is periodic, with two abrupt interfaces on GaAs(001), and has no native oxide, interlayer, hydrogen or fixed charge. Both of the channel's faces end in Ga. The insulator has just enough extra anions to take the electrons of the faces' cut bonds. The insulator was melted and quenched between the faces by the learned potential PET-MAD, with every mass set to 25 u, under restraints that keep the channel whole, its back bonds free of anions, the anions apart and the film unpolarised. Then r²SCAN relaxed it for up to about eight steps at one k-point, with the channel's inner planes held, and lined up the two sides by the potentials at their atoms. The insulator's edges are medians over 6 cells of the glass alone, which PET-MAD quenched and r²SCAN relaxed. They are from PBE0 with 1/ε∞ of exact exchange, in one snapshot of PET-MAD's zero-point and 300 K vibrations. The channel's edges are HSE06's at r²SCAN's lattice, with the valence edge raised as spin–orbit coupling raises r²SCAN's. The code is our DFT code, but for the channel's lattice and spin–orbit shift and the glass's ε∞, which are VASP's.", "check_against_measurements": {"summary": "This method failed its check, against internal photoemission from one group on 12 channels and photoemission from seven groups on silicon. Between channels, a change in the insulator's conduction edge over the channel's valence edge was 0.68 eV off (root mean square), where 0.5 was allowed and predicting no change gives 0.70. A change of insulator was 0.69 eV off for electrons, against 0.64, and 0.87 for holes, against 0.92. Without silica, both were about twice as far off as predicting no change. Against internal photoemission, the conduction edges of insulators other than silica lay 0.5 eV too low on silicon, on average, and 0.5 eV too high on germanium. Barriers for holes were 0.7 eV too high on average, and Al₂O₃'s and HfO₂'s on silicon 0.9 to 2.3 eV too high. Nine of the alloy channels weren't compared, SiGe among them. The channel's gap, which the barrier for electrons subtracts, is unchecked, as are the density, the permittivity and the bonds.", "properties": {}}, "caveats": ["The potential feels no long-range field, and it sets where the ions near the interface end up, and so the interface's dipole. Melting eight pairs again in r²SCAN moved their mean barriers by up to 0.7 eV, and the standard errors leave that out.", "A stack has a gap if r²SCAN gives it over 0.3 eV at its one k-point. The others are averaged in, and the mean is unsound if they are the majority.", "By our own rule, a cell is partly crystallised if its cations' strongest Bragg peak is over half a perfect crystal's. Glassy ones have 0.15 to 0.4 of it, and some lie between.", "The hybrid's gaps of these glasses can miss those of real films by about 2 eV either way. Silica's is 9.9 eV against a measured 8.9 (Afanas'ev and Stesmans, 2000)."], "against_photoemission": "This very pair wasn't compared. In the check's Al₂O₃ on GaAs, the insulator's conduction edge over the channel's valence edge is 0.12 eV below one group's measured value, and the barrier for holes is 1.19 eV above what follows from that group's gap of the insulator. This design may miss by another amount.", "this_stack": {"electron_barrier_ev": 2.523, "hole_barrier_ev": 3.227, "r2scan_gap_at_one_k_point_ev": 1.876}, "mean_of_all_stacks": {"electron_barrier_ev": 2.319, "hole_barrier_ev": 3.432, "percent_with_a_gap": 100.0}, "partly_crystallised": false, "strongest_bragg_peak_of_the_cations": 0.196, "mean_atom_of_the_channel_faces": {"bonds_to_insulator_anions": 2.0, "bonds_to_insulator_cations": 0.375, "bonds_along_the_face": 0.0, "share_with_under_four_bonds": 0.0}, "largest_force_left_ev_angstrom": 0.099, "quench_ps": 13.8, "structure_from_learned_potential": {"lattice_angstrom": [[11.336, 0.0, 0.0], [0.0, 11.336, 0.0], [0.0, 0.0, 31.607]], "sites_fractional": [["Ga", 0.0039, 0.01, 0.4471], ["Ga", 0.2802, 0.2946, 0.4433], ["Ga", 0.011, 0.5402, 0.4482], ["Ga", 0.2306, 0.7283, 0.4491], ["Ga", 0.5169, 0.0388, 0.4493], ["Ga", 0.7357, 0.2422, 0.4543], ["Ga", 0.4869, 0.5138, 0.4519], ["Ga", 0.7866, 0.7825, 0.4479], ["As", 0.1253, 0.3934, 0.4049], ["As", 0.3837, 0.1429, 0.4011], ["As", 0.1331, 0.8818, 0.4055], ["As", 0.3696, 0.6258, 0.4016], ["As", 0.6255, 0.3843, 0.4093], ["As", 0.8778, 0.1397, 0.4057], ["As", 0.6217, 0.8797, 0.409], ["As", 0.8814, 0.6434, 0.4006], ["Ga", 0.0036, 0.2577, 0.3599], ["Ga", 0.2567, 0.0056, 0.3591], ["Ga", 0.009, 0.7616, 0.3572], ["Ga", 0.2526, 0.5022, 0.3568], ["Ga", 0.5114, 0.2618, 0.3579], ["Ga", 0.751, 0.0039, 0.3616], ["Ga", 0.5013, 0.7536, 0.3604], ["Ga", 0.7528, 0.5029, 0.3608], ["As", 0.125, 0.125, 0.3138], ["As", 0.375, 0.375, 0.3138], ["As", 0.125, 0.625, 0.3138], ["As", 0.375, 0.875, 0.3138], ["As", 0.625, 0.125, 0.3138], ["As", 0.875, 0.375, 0.3138], ["As", 0.625, 0.625, 0.3138], ["As", 0.875, 0.875, 0.3138], ["Ga", 0.0, 0.0, 0.269], ["Ga", 0.25, 0.25, 0.269], ["Ga", 0.0, 0.5, 0.269], ["Ga", 0.25, 0.75, 0.269], ["Ga", 0.5, 0.0, 0.269], ["Ga", 0.75, 0.25, 0.269], ["Ga", 0.5, 0.5, 0.269], ["Ga", 0.75, 0.75, 0.269], ["As", 0.125, 0.375, 0.2242], ["As", 0.375, 0.125, 0.2242], ["As", 0.125, 0.875, 0.2242], ["As", 0.375, 0.625, 0.2242], ["As", 0.625, 0.375, 0.2242], ["As", 0.875, 0.125, 0.2242], ["As", 0.625, 0.875, 0.2242], ["As", 0.875, 0.625, 0.2242], ["Ga", 0.0, 0.25, 0.1793], ["Ga", 0.25, 0.0, 0.1793], ["Ga", 0.0, 0.75, 0.1793], ["Ga", 0.25, 0.5, 0.1793], ["Ga", 0.5, 0.25, 0.1793], ["Ga", 0.75, 0.0, 0.1793], ["Ga", 0.5, 0.75, 0.1793], ["Ga", 0.75, 0.5, 0.1793], ["As", 0.125, 0.125, 0.1345], ["As", 0.375, 0.375, 0.1345], ["As", 0.125, 0.625, 0.1345], ["As", 0.375, 0.875, 0.1345], ["As", 0.625, 0.125, 0.1345], ["As", 0.875, 0.375, 0.1345], ["As", 0.625, 0.625, 0.1345], ["As", 0.875, 0.875, 0.1345], ["Ga", 0.0025, 0.0022, 0.0899], ["Ga", 0.2521, 0.2531, 0.0861], ["Ga", 0.9987, 0.5049, 0.0876], ["Ga", 0.2508, 0.7478, 0.0889], ["Ga", 0.4997, 0.9992, 0.0886], ["Ga", 0.7523, 0.2506, 0.0906], ["Ga", 0.5021, 0.4939, 0.0898], ["Ga", 0.7545, 0.7482, 0.0899], ["As", 0.1286, 0.3914, 0.042], ["As", 0.3832, 0.1217, 0.0397], ["As", 0.1304, 0.8826, 0.0443], ["As", 0.3792, 0.6196, 0.0458], ["As", 0.6325, 0.3723, 0.045], ["As", 0.8823, 0.134, 0.0458], ["As", 0.6374, 0.8785, 0.0454], ["As", 0.8745, 0.6347, 0.0394], ["Ga", 0.022, 0.245, 0.0014], ["Ga", 0.2442, 0.0084, 0.9941], ["Ga", 0.9753, 0.7993, 0.0002], ["Ga", 0.2588, 0.5105, 0.9931], ["Ga", 0.5455, 0.2195, 0.0], ["Ga", 0.7613, 0.0103, 0.0013], ["Ga", 0.5316, 0.7268, 0.0082], ["Ga", 0.7408, 0.5058, 0.9972], ["O", 0.4803, 0.5586, 0.7403], ["Sc", 0.021, 0.5004, 0.8278], ["O", 0.2974, 0.5129, 0.6526], ["O", 0.41, 0.0528, 0.4942], ["Al", 0.0231, 0.0124, 0.6498], ["Al", 0.5761, 0.0478, 0.8363], ["O", 0.3664, 0.3404, 0.8729], ["O", 0.0952, 0.1611, 0.7593], ["Al", 0.3991, 0.6583, 0.777], ["Sc", 0.8748, 0.4047, 0.5307], ["O", 0.3498, 0.0402, 0.6386], ["O", 0.2449, 0.7301, 0.8894], ["O", 0.143, 0.3719, 0.7087], ["O", 0.6556, 0.1096, 0.9742], ["Sc", 0.3414, 0.8083, 0.5414], ["O", 0.092, 0.0888, 0.4895], ["O", 0.6632, 0.4506, 0.8255], ["Sc", 0.6219, 0.3295, 0.5762], ["O", 0.7268, 0.015, 0.8412], ["O", 0.7281, 0.4671, 0.5584], ["O", 0.0467, 0.8018, 0.9465], ["O", 0.885, 0.0618, 0.6357], ["Al", 0.2504, 0.0849, 0.5117], ["Al", 0.129, 0.1802, 0.9278], ["Al", 0.7309, 0.0108, 0.7359], ["O", 0.6721, 0.6081, 0.8963], ["Al", 0.6123, 0.8804, 0.5782], ["O", 0.4114, 0.5568, 0.8209], ["Al", 0.8617, 0.6638, 0.7734], ["O", 0.7081, 0.4106, 0.7062], ["O", 0.3252, 0.1302, 0.5616], ["Al", 0.0803, 0.2766, 0.6688], ["O", 0.9688, 0.5157, 0.6857], ["Sc", 0.3921, 0.6299, 0.6886], ["Sc", 0.4703, 0.3599, 0.8216], ["O", 0.5853, 0.2091, 0.846], ["Al", 0.3369, 0.3532, 0.5258], ["O", 0.7146, 0.2726, 0.6311], ["O", 0.9939, 0.8244, 0.5446], ["O", 0.9216, 0.8711, 0.8747], ["O", 0.5893, 0.8923, 0.6336], ["O", 0.2538, 0.242, 0.4985], ["O", 0.1274, 0.1351, 0.6518], ["Al", 0.2228, 0.3451, 0.8414], ["O", 0.3045, 0.9194, 0.9458], ["Al", 0.1742, 0.7374, 0.7762], ["O", 0.0195, 0.5381, 0.5561], ["O", 0.5984, 0.1447, 0.5585], ["O", 0.8761, 0.9251, 0.9701], ["O", 0.6542, 0.1029, 0.4741], ["O", 0.1443, 0.2243, 0.8701], ["O", 0.1942, 0.495, 0.8596], ["O", 0.8702, 0.4252, 0.8678], ["Al", 0.4737, 0.95, 0.7561], ["O", 0.011, 0.6374, 0.8853], ["O", 0.294, 0.1578, 0.927], ["Al", 0.3678, 0.3005, 0.9261], ["O", 0.2701, 0.6605, 0.7393], ["O", 0.2252, 0.9323, 0.5298], ["Sc", 0.8875, 0.4002, 0.7243], ["Al", 0.7267, 0.1013, 0.5273], ["O", 0.4858, 0.766, 0.9531], ["O", 0.1161, 0.8795, 0.7681], ["O", 0.7689, 0.2596, 0.5138], ["O", 0.1313, 0.128, 0.9828], ["O", 0.5787, 0.3135, 0.7707], ["O", 0.4558, 0.351, 0.5598], ["Al", 0.8572, 0.8878, 0.5228], ["Al", 0.5996, 0.1991, 0.7356], ["O", 0.8983, 0.4599, 0.4759], ["O", 0.6982, 0.8727, 0.7202], ["Al", 0.9557, 0.7354, 0.8459], ["O", 0.8199, 0.7151, 0.6483], ["O", 0.4128, 0.6033, 0.9099], ["O", 0.4857, 0.7864, 0.7533], ["O", 0.8512, 0.2591, 0.7816], ["Al", 0.3498, 0.0242, 0.9052], ["Al", 0.952, 0.1445, 0.7786], ["O", 0.5186, 0.2413, 0.6902], ["O", 0.4727, 0.921, 0.5607], ["O", 0.3162, 0.3084, 0.7949], ["Al", 0.9706, 0.9229, 0.9239], ["O", 0.2547, 0.9973, 0.8573], ["Sc", 0.6325, 0.4862, 0.7583], ["Al", 0.8148, 0.1787, 0.6599], ["Al", 0.1905, 0.7653, 0.6303], ["Sc", 0.1862, 0.0296, 0.7313], ["O", 0.0614, 0.0422, 0.9089], ["O", 0.0605, 0.6701, 0.8057], ["O", 0.4802, 0.9396, 0.8168], ["O", 0.2517, 0.4181, 0.567], ["O", 0.5706, 0.6899, 0.678], ["O", 0.8893, 0.9055, 0.4673], ["O", 0.32, 0.9767, 0.7672], ["Al", 0.4408, 0.9183, 0.6545], ["O", 0.7164, 0.9413, 0.5441], ["O", 0.9368, 0.7347, 0.7274], ["O", 0.6132, 0.6002, 0.9805], ["Al", 0.3165, 0.5939, 0.8645], ["Al", 0.6201, 0.7448, 0.7284], ["Sc", 0.6228, 0.1651, 0.9121], ["O", 0.3227, 0.2582, 0.635], ["O", 0.8176, 0.4209, 0.9594], ["Al", 0.1187, 0.6853, 0.9191], ["Al", 0.1309, 0.5023, 0.6701], ["O", 0.0153, 0.2984, 0.5495], ["O", 0.5619, 0.5877, 0.494], ["O", 0.3454, 0.7495, 0.4875], ["Al", 0.3367, 0.7434, 0.9359], ["O", 0.1073, 0.3667, 0.7996], ["O", 0.2898, 0.3877, 0.96], ["Al", 0.9697, 0.8809, 0.7463], ["O", 0.7252, 0.142, 0.7056], ["Al", 0.0708, 0.6776, 0.5387], ["O", 0.8942, 0.8275, 0.7977], ["Al", 0.0129, 0.1465, 0.5356], ["Al", 0.8742, 0.3429, 0.9179], ["Al", 0.7548, 0.5402, 0.8591], ["O", 0.3727, 0.4107, 0.4743], ["O", 0.7883, 0.7419, 0.5057], ["O", 0.2183, 0.6486, 0.9627], ["O", 0.9041, 0.5091, 0.7716], ["O", 0.8394, 0.6407, 0.8308], ["Al", 0.8624, 0.9543, 0.8302], ["O", 0.4613, 0.9975, 0.702], ["Sc", 0.6796, 0.6231, 0.5341], ["Al", 0.4641, 0.0742, 0.5473], ["O", 0.3016, 0.7594, 0.8101], ["Al", 0.2456, 0.1316, 0.6105], ["O", 0.2853, 0.1806, 0.7197], ["O", 0.5251, 0.4192, 0.6297], ["O", 0.7781, 0.2348, 0.8959], ["Al", 0.1986, 0.2899, 0.7556], ["O", 0.5002, 0.0406, 0.8911], ["O", 0.8744, 0.0163, 0.7582], ["O", 0.5126, 0.272, 0.9446], ["Al", 0.1124, 0.0757, 0.8566], ["O", 0.6381, 0.7267, 0.5842], ["O", 0.093, 0.3904, 0.6298], ["O", 0.1064, 0.0798, 0.5736], ["O", 0.7115, 0.6484, 0.7563], ["O", 0.0057, 0.277, 0.9418], ["Al", 0.0988, 0.4139, 0.5753], ["O", 0.3384, 0.7902, 0.65], ["O", 0.9818, 0.0637, 0.8267], ["O", 0.1933, 0.7316, 0.5729], ["Al", 0.1063, 0.9202, 0.5658], ["Al", 0.3691, 0.3981, 0.6144], ["O", 0.8847, 0.0604, 0.531], ["O", 0.5984, 0.063, 0.7658], ["Al", 0.9419, 0.6669, 0.6766], ["Sc", 0.7481, 0.2906, 0.8325], ["O", 0.1048, 0.6507, 0.4825], ["Al", 0.3866, 0.1603, 0.6785], ["Al", 0.5565, 0.6337, 0.9281], ["O", 0.0366, 0.9556, 0.7007], ["O", 0.1012, 0.6642, 0.6572], ["Al", 0.672, 0.7458, 0.6408], ["Al", 0.6163, 0.3488, 0.6661], ["O", 0.932, 0.26, 0.6842], ["Al", 0.3267, 0.9121, 0.8175], ["O", 0.1071, 0.8979, 0.6217]]}, "structure_after_r2scan": {"lattice_angstrom": [[11.336, 0.0, 0.0], [0.0, 11.336, 0.0], [0.0, 0.0, 31.607]], "sites_fractional": [["Ga", 0.9952, 0.9985, 0.4469], ["Ga", 0.2739, 0.2842, 0.4438], ["Ga", 0.0, 0.5287, 0.4485], ["Ga", 0.2216, 0.7151, 0.45], ["Ga", 0.5074, 0.0278, 0.4488], ["Ga", 0.7287, 0.2291, 0.4535], ["Ga", 0.4779, 0.5045, 0.4524], ["Ga", 0.7793, 0.7718, 0.4474], ["As", 0.1196, 0.3855, 0.4057], ["As", 0.3798, 0.1384, 0.4009], ["As", 0.1304, 0.8749, 0.4065], ["As", 0.3645, 0.6198, 0.4017], ["As", 0.6216, 0.3783, 0.41], ["As", 0.8732, 0.132, 0.4054], ["As", 0.6166, 0.8723, 0.4086], ["As", 0.8776, 0.637, 0.3999], ["Ga", 0.9994, 0.2526, 0.3599], ["Ga", 0.2529, 0.0016, 0.3595], ["Ga", 0.0065, 0.7579, 0.3575], ["Ga", 0.2469, 0.4963, 0.3572], ["Ga", 0.5087, 0.2592, 0.3581], ["Ga", 0.7467, 0.9986, 0.3615], ["Ga", 0.4972, 0.7488, 0.3602], ["Ga", 0.7488, 0.4983, 0.3609], ["As", 0.125, 0.125, 0.3138], ["As", 0.375, 0.375, 0.3138], ["As", 0.125, 0.625, 0.3138], ["As", 0.375, 0.875, 0.3138], ["As", 0.625, 0.125, 0.3138], ["As", 0.875, 0.375, 0.3138], ["As", 0.625, 0.625, 0.3138], ["As", 0.875, 0.875, 0.3138], ["Ga", 0.0, 0.0, 0.269], ["Ga", 0.25, 0.25, 0.269], ["Ga", 0.0, 0.5, 0.269], ["Ga", 0.25, 0.75, 0.269], ["Ga", 0.5, 0.0, 0.269], ["Ga", 0.75, 0.25, 0.269], ["Ga", 0.5, 0.5, 0.269], ["Ga", 0.75, 0.75, 0.269], ["As", 0.125, 0.375, 0.2242], ["As", 0.375, 0.125, 0.2242], ["As", 0.125, 0.875, 0.2242], ["As", 0.375, 0.625, 0.2242], ["As", 0.625, 0.375, 0.2242], ["As", 0.875, 0.125, 0.2242], ["As", 0.625, 0.875, 0.2242], ["As", 0.875, 0.625, 0.2242], ["Ga", 0.0, 0.25, 0.1793], ["Ga", 0.25, 0.0, 0.1793], ["Ga", 0.0, 0.75, 0.1793], ["Ga", 0.25, 0.5, 0.1793], ["Ga", 0.5, 0.25, 0.1793], ["Ga", 0.75, 0.0, 0.1793], ["Ga", 0.5, 0.75, 0.1793], ["Ga", 0.75, 0.5, 0.1793], ["As", 0.125, 0.125, 0.1345], ["As", 0.375, 0.375, 0.1345], ["As", 0.125, 0.625, 0.1345], ["As", 0.375, 0.875, 0.1345], ["As", 0.625, 0.125, 0.1345], ["As", 0.875, 0.375, 0.1345], ["As", 0.625, 0.625, 0.1345], ["As", 0.875, 0.875, 0.1345], ["Ga", 0.003, 0.0003, 0.0901], ["Ga", 0.252, 0.2504, 0.0864], ["Ga", 0.9972, 0.5037, 0.0878], ["Ga", 0.2511, 0.7461, 0.0889], ["Ga", 0.4986, 0.9983, 0.0884], ["Ga", 0.7513, 0.2504, 0.0905], ["Ga", 0.5017, 0.4938, 0.0897], ["Ga", 0.7531, 0.7466, 0.0897], ["As", 0.1237, 0.3833, 0.0425], ["As", 0.3775, 0.1163, 0.0395], ["As", 0.126, 0.8758, 0.0445], ["As", 0.3746, 0.6146, 0.0452], ["As", 0.627, 0.3673, 0.0446], ["As", 0.8783, 0.1284, 0.0463], ["As", 0.6308, 0.8716, 0.045], ["As", 0.8686, 0.6266, 0.0395], ["Ga", 0.0173, 0.2355, 0.0016], ["Ga", 0.2378, 0.9993, 0.9941], ["Ga", 0.969, 0.7896, 0.0019], ["Ga", 0.2533, 0.4973, 0.9938], ["Ga", 0.5401, 0.2116, 0.0002], ["Ga", 0.7572, 0.0017, 0.0027], ["Ga", 0.5262, 0.7196, 0.0064], ["Ga", 0.7339, 0.4978, 0.996], ["O", 0.4712, 0.5335, 0.7375], ["Sc", 0.0118, 0.477, 0.8277], ["O", 0.2839, 0.4909, 0.6523], ["O", 0.3993, 0.036, 0.4936], ["Al", 0.0128, 0.9893, 0.6515], ["Al", 0.5667, 0.022, 0.8385], ["O", 0.3554, 0.3167, 0.873], ["O", 0.0856, 0.1353, 0.7603], ["Al", 0.3931, 0.63, 0.7756], ["Sc", 0.8634, 0.3879, 0.5302], ["O", 0.3388, 0.0208, 0.6398], ["O", 0.229, 0.7188, 0.8894], ["O", 0.1309, 0.3472, 0.7085], ["O", 0.6501, 0.1003, 0.9758], ["Sc", 0.3292, 0.7899, 0.5427], ["O", 0.0827, 0.0756, 0.4898], ["O", 0.6558, 0.424, 0.8251], ["Sc", 0.6094, 0.313, 0.5781], ["O", 0.7176, 0.9901, 0.8428], ["O", 0.7158, 0.4473, 0.5584], ["O", 0.0362, 0.7829, 0.9479], ["O", 0.873, 0.0354, 0.638], ["Al", 0.2401, 0.0693, 0.512], ["Al", 0.1181, 0.1634, 0.9277], ["Al", 0.7205, 0.9845, 0.7365], ["O", 0.6611, 0.584, 0.8956], ["Al", 0.6018, 0.8635, 0.5778], ["O", 0.4062, 0.5289, 0.8188], ["Al", 0.8511, 0.6405, 0.7738], ["O", 0.6981, 0.3841, 0.7073], ["O", 0.3154, 0.1113, 0.5619], ["Al", 0.0664, 0.2542, 0.6684], ["O", 0.958, 0.4937, 0.687], ["Sc", 0.3826, 0.6065, 0.6869], ["Sc", 0.4594, 0.3348, 0.822], ["O", 0.5778, 0.1845, 0.8463], ["Al", 0.3266, 0.3409, 0.5262], ["O", 0.7021, 0.2484, 0.6321], ["O", 0.9827, 0.8081, 0.5444], ["O", 0.9137, 0.848, 0.876], ["O", 0.5777, 0.8736, 0.6332], ["O", 0.2478, 0.2274, 0.4985], ["O", 0.1145, 0.114, 0.6512], ["Al", 0.214, 0.3257, 0.8411], ["O", 0.2945, 0.905, 0.9469], ["Al", 0.1658, 0.7114, 0.777], ["O", 0.0074, 0.5213, 0.5559], ["O", 0.5869, 0.131, 0.557], ["O", 0.8709, 0.9139, 0.9717], ["O", 0.6453, 0.0909, 0.4727], ["O", 0.1339, 0.2044, 0.8699], ["O", 0.189, 0.4787, 0.8567], ["O", 0.861, 0.403, 0.8677], ["Al", 0.4641, 0.9207, 0.7581], ["O", 0.0012, 0.6142, 0.8865], ["O", 0.2838, 0.141, 0.9279], ["Al", 0.3585, 0.2833, 0.9266], ["O", 0.2626, 0.6393, 0.7394], ["O", 0.2141, 0.9147, 0.5298], ["Sc", 0.8788, 0.3763, 0.7255], ["Al", 0.716, 0.0861, 0.5262], ["O", 0.4762, 0.7527, 0.9514], ["O", 0.1078, 0.8534, 0.7696], ["O", 0.7645, 0.242, 0.5122], ["O", 0.1225, 0.1165, 0.9833], ["O", 0.5622, 0.2879, 0.7701], ["O", 0.4432, 0.3396, 0.5615], ["Al", 0.8468, 0.8737, 0.5225], ["Al", 0.5845, 0.1705, 0.7363], ["O", 0.8837, 0.4533, 0.4763], ["O", 0.6907, 0.8466, 0.7202], ["Al", 0.9467, 0.7117, 0.8469], ["O", 0.8086, 0.6932, 0.649], ["O", 0.4036, 0.5972, 0.9051], ["O", 0.4805, 0.7582, 0.7559], ["O", 0.8424, 0.2344, 0.7825], ["Al", 0.3394, 0.0073, 0.9062], ["Al", 0.9421, 0.1189, 0.779], ["O", 0.5065, 0.214, 0.6903], ["O", 0.4619, 0.9039, 0.5604], ["O", 0.305, 0.2843, 0.7949], ["Al", 0.9622, 0.9041, 0.9248], ["O", 0.2454, 0.9763, 0.8584], ["Sc", 0.6209, 0.4596, 0.7587], ["Al", 0.8016, 0.1536, 0.6611], ["Al", 0.1777, 0.7439, 0.6298], ["Sc", 0.1805, 0.0029, 0.7334], ["O", 0.0518, 0.024, 0.9095], ["O", 0.0511, 0.6467, 0.8064], ["O", 0.4711, 0.9121, 0.8196], ["O", 0.2382, 0.4011, 0.5672], ["O", 0.5592, 0.6711, 0.6772], ["O", 0.8797, 0.895, 0.4669], ["O", 0.3109, 0.9467, 0.7703], ["Al", 0.4286, 0.8961, 0.655], ["O", 0.7036, 0.9259, 0.5429], ["O", 0.927, 0.7113, 0.7282], ["O", 0.6069, 0.5929, 0.9791], ["Al", 0.3055, 0.5871, 0.8596], ["Al", 0.6115, 0.7193, 0.7282], ["Sc", 0.613, 0.1457, 0.9133], ["O", 0.3082, 0.239, 0.635], ["O", 0.8092, 0.4091, 0.9589], ["Al", 0.1078, 0.6671, 0.9199], ["Al", 0.1181, 0.4798, 0.6702], ["O", 0.0036, 0.2818, 0.5491], ["O", 0.5546, 0.5755, 0.4946], ["O", 0.3348, 0.7275, 0.4894], ["Al", 0.3266, 0.727, 0.9344], ["O", 0.0965, 0.3436, 0.7993], ["O", 0.2868, 0.375, 0.9607], ["Al", 0.9617, 0.8566, 0.7474], ["O", 0.7122, 0.1163, 0.7066], ["Al", 0.0586, 0.6609, 0.5386], ["O", 0.8854, 0.8046, 0.7986], ["Al", 0.0019, 0.1304, 0.5357], ["Al", 0.8646, 0.3257, 0.9184], ["Al", 0.7448, 0.5164, 0.8587], ["O", 0.3645, 0.3999, 0.4749], ["O", 0.7798, 0.7283, 0.5047], ["O", 0.2122, 0.6315, 0.962], ["O", 0.8953, 0.4861, 0.7726], ["O", 0.8288, 0.6189, 0.8313], ["Al", 0.8531, 0.9297, 0.8317], ["O", 0.4477, 0.9621, 0.7042], ["Sc", 0.6747, 0.6068, 0.5339], ["Al", 0.4536, 0.0564, 0.5467], ["O", 0.2941, 0.7264, 0.8128], ["Al", 0.2338, 0.1107, 0.6103], ["O", 0.274, 0.1558, 0.7205], ["O", 0.5126, 0.3963, 0.6322], ["O", 0.7695, 0.2151, 0.8974], ["Al", 0.1866, 0.265, 0.7559], ["O", 0.4903, 0.0211, 0.8928], ["O", 0.8652, 0.9918, 0.7579], ["O", 0.5044, 0.2566, 0.9443], ["Al", 0.1028, 0.0551, 0.8571], ["O", 0.632, 0.7107, 0.584], ["O", 0.0777, 0.3698, 0.6298], ["O", 0.0969, 0.0629, 0.5731], ["O", 0.702, 0.6214, 0.7558], ["O", 0.9978, 0.2637, 0.9419], ["Al", 0.0858, 0.3967, 0.5755], ["O", 0.327, 0.7675, 0.6483], ["O", 0.9716, 0.0395, 0.8274], ["O", 0.1808, 0.7113, 0.5727], ["Al", 0.0948, 0.9037, 0.5657], ["Al", 0.3568, 0.3783, 0.6144], ["O", 0.8741, 0.0437, 0.5316], ["O", 0.5873, 0.0348, 0.7667], ["Al", 0.9307, 0.6446, 0.6771], ["Sc", 0.7411, 0.2651, 0.8338], ["O", 0.0943, 0.6374, 0.4825], ["Al", 0.3704, 0.144, 0.6777], ["Al", 0.546, 0.6205, 0.9263], ["O", 0.0318, 0.9316, 0.702], ["O", 0.0887, 0.6423, 0.657], ["Al", 0.6621, 0.7291, 0.6409], ["Al", 0.6046, 0.3233, 0.6676], ["O", 0.919, 0.2366, 0.6846], ["Al", 0.3179, 0.8837, 0.8206], ["O", 0.0967, 0.8785, 0.6214]]}, "definitions": "The barrier for holes is the channel's valence edge less the insulator's, and that for electrons is the insulator's conduction edge less the channel's. By our own rule, the glass's valence edge passes over one filled level for every 20 anions, which in oxides usually puts it 0.2 to 0.7 eV under the highest, and with nitrogen can put it further. Its conduction edge passes over up to as many empty levels that are spread over fewer than ten atoms.", "run_times": ["r²SCAN and HSE06 on the channel's crystal in our DFT code (8 atoms): 46 s on 16 vCPUs (Intel Xeon).", "melt, quench and vibrations of the glass with PET-MAD, 6 runs (125 atoms): 2,991 to 3,122 s each on 4 vCPUs (AMD EPYC).", "r²SCAN relaxation of the glass in our DFT code, 6 runs (125 atoms): 108 to 453 s each on 16 vCPUs (AMD EPYC, Intel Xeon).", "levels of the glass in our DFT code, once with HSE06 and twice with dielectric-dependent PBE0, 6 runs (125 atoms): 178 to 411 s each on 16 vCPUs (AMD EPYC, Intel Xeon).", "melt and quench of the insulator on the channel with PET-MAD, 10 runs (250 atoms): 623 to 1,320 s each on 16 vCPUs (AMD EPYC, Intel Xeon).", "r²SCAN relaxation of the stack in our DFT code, 10 runs (250 atoms): 153 to 406 s each on 16 vCPUs (AMD EPYC, Intel Xeon)."]}